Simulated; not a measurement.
{"formula": "YCr4Cm3O12", "space_group": "Pm", "property": "magnetic ground state among collinear orders", "method": {"name": "r²SCAN+U (U = 1 eV on Cr)", "program": "dft", "known_error": "On oxides and halides with a U in our tests, it told rightly whether a magnet has a net moment or is an antiferromagnet in 158 of 184, missed measured ordered moments by 0.3 μB on average, and gave an order to 10 of 11 that really have none."}, "notes": ["The moments are spins alone, and a site's is that within a sphere whose radius is about 0.4 of its atom's shortest bond.", "A label such as Cr1 counts that element's sites, in the structure's order.", "The values with spin–orbit coupling rest on a further run, with no atom moved and the spins started along c. All the others leave it out.", "Nearly all the compounds of Cm from which the hull is built are copies of like elements' compounds, so a missing competing phase is likelier than usual.", "The fillings of the 5f orbitals in these states weren't compared, so some of the difference between them may not be a coupling of the spins.", "In our tests on oxides, the gap in r²SCAN with a U missed measured ones by 0.5 eV on average, and was about as often too wide as too narrow.", "With spin–orbit coupling a gap in r²SCAN+U is usually too narrow, so it needn't be nearer the real one than the gap without."], "caution": "Some of these results are doubtful; see the notes after them.", "structure": {"cell": {"a": 5.352, "b": 7.658, "c": 5.541, "beta": 89.94}, "sites": [["Y", "1a", 0.0017, 0, 0.0016], ["Cr", "2c", 0.0176, 0.2482, 0.5625], ["Cr", "2c", 0.5166, 0.2478, 0.0632], ["Cm", "1a", 0.53, 0, 0.5078], ["Cm", "1b", 0.0302, 0.5, 0.1163], ["Cm", "1b", 0.503, 0.5, 0.6188], ["O", "1a", 0.106, 0, 0.5974], ["O", "1a", 0.4139, 0, 0.0865], ["O", "1b", 0.6049, 0.5, 0.0413], ["O", "1b", 0.9283, 0.5, 0.5382], ["O", "2c", 0.2198, 0.2949, 0.8575], ["O", "2c", 0.3159, 0.2954, 0.359], ["O", "2c", 0.7237, 0.2001, 0.7721], ["O", "2c", 0.8187, 0.1968, 0.2636]], "relaxed_in": "r²SCAN+U (U = 1 eV on Cr)", "starting_structure": "a guess, made by putting other elements into another crystal's structure, with its cell estimated from like compounds, by learned potentials and a fit to DFT's volumes"}, "values": {"magnetic_order": "ferrimagnetic", "kind_of_order_is_decided_in_this_method": false, "net_moment_μB_per_formula_unit": 7.0, "magnetisation_T": 0.36, "site_moments_μB": {"Cr1": [2.37, -2.37], "Cr2": [2.38, -2.38], "Cm1": 6.37, "Cm2": 6.36, "Cm3": -6.36}, "with_spin_orbit": {"sizes_of_spin_moments_μB": {"Cr": 2.37, "Cm": 6.19}, "net_spin_moment_μB_per_formula_unit": 6.83}, "without_it_on_the_same_k_points": {"sizes_of_spin_moments_μB": {"Cr": 2.37, "Cm": 6.37}, "net_spin_moment_μB_per_formula_unit": 7.0}, "list_of_orders": [{"order": "the ground state's order (spins opposed in half of the Cm1–Cr2 pairs at 3.12 Å, all of the Cr2–Cr2 pairs at 3.80 Å, all of the Cr1–Cr1 pairs at 3.81 Å, all of the Cr1–Cr2 pairs at 3.86 Å and all of the Cm1–Cm3 pairs at 3.89 Å)", "energy_meV_per_magnetic_atom": -44}, {"order": "spins opposed in all of the Cm1–Cr2 pairs at 3.12 Å, none of the Cr2–Cr2 pairs at 3.80 Å, none of the Cr1–Cr1 pairs at 3.81 Å, half of the Cr1–Cr2 pairs at 3.86 Å and none of the Cm1–Cm3 pairs at 3.89 Å", "energy_meV_per_magnetic_atom": -44}, {"order": "spins opposed in all of the Cm1–Cr2 pairs at 3.12 Å, none of the Cr2–Cr2 pairs at 3.80 Å, none of the Cr1–Cr1 pairs at 3.81 Å, half of the Cr1–Cr2 pairs at 3.86 Å and all of the Cm1–Cm3 pairs at 3.89 Å", "energy_meV_per_magnetic_atom": -44}, {"order": "Cm opposed to Cr (spins opposed in all of the Cm1–Cr2 pairs at 3.12 Å, none of the Cr2–Cr2 pairs at 3.80 Å, none of the Cr1–Cr1 pairs at 3.81 Å, none of the Cr1–Cr2 pairs at 3.86 Å and none of the Cm1–Cm3 pairs at 3.89 Å)", "energy_meV_per_magnetic_atom": -43}, {"order": "spins opposed in half of the Cm1–Cr2 pairs at 3.12 Å, all of the Cr2–Cr2 pairs at 3.80 Å, all of the Cr1–Cr1 pairs at 3.81 Å, all of the Cr1–Cr2 pairs at 3.86 Å and none of the Cm1–Cm3 pairs at 3.89 Å", "energy_meV_per_magnetic_atom": -43}, {"order": "parallel spins", "energy_meV_per_magnetic_atom": 0}]}, "ground_state": {"method": "r²SCAN+U", "program": "dft", "energy_above_hull_meV_per_atom": 2}, "notes_on_the_results": {"notes": ["By their coarse meshes of k-points, the list's energies can be several meV off.", "The magnetic order is undecided, since the lowest states are too close to rank with confidence. One of them has opposed spins and no net moment, and the values are for another. Spins are opposed in half of the Cm1–Cr2 pairs at 3.11 Å and in half of the Cm3–Cr2 pairs at 3.13 Å. The pairs that O bridges at over 140° are Cr–O–Cr at 3.80 Å (147 to 150°) and 3.85 Å (148 to 152°), all opposed; and Cm–O–Cm at 5.15 Å (157 to 159°), all parallel.", "This is the lowest state found from 52 collinear starts. The list's distances and energies, per Cr or Cm atom, are from rougher runs with fewer k-points, on the structure relaxed from parallel spins. With the two compared states relaxed and with the full k-points, this state lies 46 meV per Cr or Cm atom below parallel spins. The gap depends on the order: in r²SCAN+U and on the same k-points, another state, with opposed spins and no net moment, has a gap that is 0.13 eV narrower. The list leaves out further states, from −42 up."]}}